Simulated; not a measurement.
{"formula": "YMnRh2", "space_group": "Fm-3m", "property": "magnetic moments under pressure", "method": {"name": "r²SCAN, from cells of slightly less and more volume with the shape and atoms relaxed, at 0 K", "program": "dft", "known_error": "In our tests of r²SCAN on three strongly magnetic metals, the net moment's fall with pressure was within 12% of the measured one in two of them, but three times too small in YFe₂, and in 29 crystals whose d ln m/d ln V was 1 or more, another meta-GGA found no magnetic order in half, and typically differed by a factor of two in the rest."}, "notes": ["The remaining notes are on the crystal's structure and ground state.", "r²SCAN can give a metal moments that are too large, or that the real one lacks, and can choose the wrong order."], "values": {"log_moment_slope_with_log_volume": 0.31, "hydrostatic_bulk_modulus_GPa": 134}, "structure": {"cell": {"a": 6.47}, "sites": [["Y", "4a", 0, 0, 0], ["Mn", "4b", 0.5, 0.5, 0.5], ["Rh", "8c", 0.25, 0.25, 0.25]], "relaxed_in": "r²SCAN", "starting_structure": "a calculated one from the Alexandria database"}, "ground_state": {"method": "r²SCAN", "program": "dft", "energy_above_hull_meV_per_atom": 31, "magnetic_order": "ferromagnetic"}, "notes_on_the_results": {"notes": ["With 2% less and more volume (steps of 0.02 in ln V), and the shape and atoms relaxed, in the same magnetic order, the pressure changes by +2.80 and −2.56 GPa, which is a bulk modulus of 134 GPa.", "The integral of the spin density's size, which is 1.35 μB per atom, changes by −0.63% when squeezed and by +0.60% when stretched, so d ln m/d ln V is 0.31. The net moment changes by −0.029 and +0.027 μB per formula unit."]}, "run_times": {"this_property": ["r²SCAN relaxation in a fixed cell, 3 runs (4 atoms, 15×15×15 k-mesh, spin-polarised, 1 step): 8 to 10 s each on 16 vCPUs (Intel Xeon), summing to 26 s."]}}